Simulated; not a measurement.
{"formula": "YZrSi", "space_group": "P4/nmm", "property": "a calculation that gave no result", "of": {"calculation": "magnetocrystalline anisotropy", "settings": {"functional": "r2SCAN", "self-consistent": false}}, "method": {"name": "magnetocrystalline anisotropy, for the crystal as relaxed in r²SCAN", "program": "dft"}, "caution": "The crystal's structure or ground state is in some doubt; see the notes after the results.", "structure": {"origin_choice": 2, "cell": {"a": 4.183, "c": 7.839}, "sites": [["Y", "2c", 0.25, 0.25, 0.3488], ["Zr", "2a", 0.75, 0.25, 0], ["Si", "2c", 0.25, 0.25, 0.7436]], "relaxed_in": "r²SCAN", "starting_structure": "a calculated one from the Alexandria database"}, "ground_state": {"method": "r²SCAN", "program": "dft", "energy_above_hull_meV_per_atom": 44, "magnetic_order": "ferrimagnetic", "kind_of_order_is_decided_in_this_method": false}, "notes_on_the_results": {"notes": ["The anisotropy is not settled, since the spins' response to spin–orbit coupling could not be solved.", "The remaining notes are on the crystal's structure and ground state.", "The magnetic order is undecided, since the lowest states are too close to rank with confidence. DFT often gives a metal weak moments that the real one lacks, so this one's may not be real."]}, "run_times": {"this_calculation": ["r²SCAN single point with force-theorem magnetic anisotropy, stopped by an error (6 atoms, 405 k-points, spin-polarised): 17 s on 16 vCPUs (AMD EPYC)."]}}